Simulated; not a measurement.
{"formula": "NiPdCu2", "space_group": "P4/mmm", "property": "relaxed structure and formation energy", "method": {"name": "r²SCAN", "program": "dft", "known_error": "On magnetic metals in our tests, it missed measured formation enthalpies by 0.08 eV per atom and volumes by 2% on average. Its competing phases and elements may have used any of our builds. Put on one zero, their energies agreed within 0.13 meV per atom in nine of ten, but about one magnetic run in fifty ended in another state."}, "notes": ["A learned potential took the relaxation's first steps, and DFT finished it. No distortion of lower symmetry was looked for, except any that an order of spins or orbitals brings, so the crystal may be unstable against one.", "The hull is built from a list of measured and predicted phases of these elements, in the same method. Most of those were relaxed by a learned potential and then loosely by DFT, which in a few left the potential's cell as it was.", "In our tests the cohesive energies of 22 transition metals missed by 0.4 eV per atom on average, and a compound carries its elements' errors in proportion.", "The states at the Fermi level are averaged over about 0.1 eV.", "The formation energy is relative to ferromagnetic fcc Ni, fcc Pd (ferromagnetic in r²SCAN, unlike the real metal; the moments lower that metal by about 10 meV per Pd atom) and fcc Cu.", "Our list of phases has no other structure of this formula, so none was compared.", "r²SCAN can give a metal moments that are too large, or that the real one lacks, and can choose the wrong order."], "structure": {"cell": {"a": 2.893, "c": 5.785}, "sites": [["Ni", "1a", 0, 0, 0], ["Pd", "1b", 0, 0, 0.5], ["Cu", "2h", 0.5, 0.5, 0.227]], "relaxed_in": "r²SCAN", "before_relaxation": {"source": "a calculated one from the Alexandria database", "space_group": "P4/mmm", "cell": {"a": 2.929, "c": 5.863}, "sites": [["Ni", "1a", 0, 0, 0], ["Pd", "1b", 0, 0, 0.5], ["Cu", "2h", 0.5, 0.5, 0.227]]}}, "values": {"formation_energy_eV_per_atom": 0.003, "energy_above_hull_meV_per_atom": 86, "cohesive_energy_eV_per_atom": 4.13, "band_gap_eV": 0.0, "states_at_fermi_level_per_eV_per_atom": 0.58, "unenhanced_sommerfeld_coefficient_mJ_per_K2_per_mol_of_atoms": 1.38, "density_g_per_cm3": 10.02, "volume_Å3_per_atom": 12.11, "magnetic_order": "antiferromagnetic", "kind_of_order_is_decided_in_this_method": true, "net_moment_μB_per_formula_unit": 0.0, "dimensions_of_bonding": 3, "is_polar": false, "nearest_neighbours_Å": {"Ni–Cu": 2.43, "Pd–Cu": 2.58}, "neighbours": {"Ni": "8 Cu at 2.43 Å, 2 Pd at 2.89 Å and 4 Ni at 2.89 Å", "Pd": "8 Cu at 2.58 Å, 2 Ni at 2.89 Å and 4 Pd at 2.89 Å", "Cu": "4 Ni at 2.43 Å, 4 Pd at 2.58 Å and 5 Cu (1 at 2.63 and 4 at 2.89 Å)"}, "lowest_mixture_of_other_formulas": [{"formula": "PdCu3", "space_group": "P4/mmm", "share_of_atoms": 0.4, "formation_energy_eV_per_atom": -0.102, "structure_is_from": "the Materials Project"}, {"formula": "Pd3Cu4", "space_group": "R-3", "share_of_atoms": 0.35, "formation_energy_eV_per_atom": -0.121, "structure_is_from": "Alexandria"}, {"formula": "Ni", "share_of_atoms": 0.25}], "energy_above_that_mixture_meV_per_atom": 86}, "run_times": {"relaxation_and_ground_state": ["The learned potential PET-OMat, first guess at the structure, which DFT may not use (4 atoms): 6 s on 4 vCPUs (Intel Xeon).", "r²SCAN single point, 11 runs: from 10 s (4 atoms, 720 k-points, spin-polarised, light settings) to 60 s (8 atoms, 360 k-points, spin-polarised, light settings) on 4 vCPUs, summing to 4.8 min.", "r²SCAN single point, 4 runs (spin-polarised): from 23 s (16 atoms, 216 k-points, light settings) to 29 s (16 atoms, 180 k-points, light settings) on 16 vCPUs (AMD EPYC), summing to 1.7 min.", "r²SCAN relaxation (4 atoms, 810 k-points, spin-polarised, 5 steps): 19 s on 4 vCPUs (AMD EPYC).", "r²SCAN relaxation (4 atoms, 4,096 k-points, spin-polarised, 6 steps): 23 s on 16 vCPUs (AMD EPYC).", "r²SCAN single point (8 atoms, 400 k-points, spin-polarised, light settings): 1.9 min on 4 vCPUs (Intel Xeon).", "r²SCAN single point with band energies (8 atoms, 2,048 k-points, bands at 207 k-points, spin-polarised): 34 s on 16 vCPUs (AMD EPYC).", "Together these used 70 vCPU-minutes."]}}